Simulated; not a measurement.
{"property": "formation energy and charge levels of a defect in a 2D semiconductor or insulator", "host": "monolayer SnS₂ (1T)", "formula": "SnS2", "defect": "Zn on a site of Sn beside O on a site of S", "symbol": "Zn_Sn–O_S", "series": ["Atoms on a site of Sn, beside O on a site of S, in monolayer SnS₂, with what is put in changing", "Monolayers with Zn on the site of a cation beside O on the site of an anion, with the host changing"], "method": "Plane-wave PAW DFT in our DFT code, on a free-standing monolayer that repeats only in its plane, with no symmetry and no vibrations. r²SCAN+rVV10 made 112 rough relaxations in a cell of 36 sites at one k-point, from different sites, remade bonds, random moves and net spins, and from the lowest neutral shapes among 120 relaxations in a learned potential. The search had no starts from the learned potential PET-MAD. In 3,051 other cases its starts gave a neutral form over 0.1 eV (4% of a typical gap) below the other first starts' in 1.0%, and such a form of another defect in 2.4%. That test covered only neutral states. r²SCAN+rVV10 relaxed the lowest few at each charge in the main cell of 108 sites at Γ, and HSE06, which has no dispersion here, relaxed the lowest few of those, and each charge's shape at the next. r²SCAN+rVV10 also tried HSE06's lowest. rev-vdW-DF2 relaxed only r²SCAN+rVV10's lowest, or failing that HSE06's. Each of these three functionals has its own lattice, which is held. Forces were brought under 0.025 eV/Å. The charges from −2 to +2 were tried. The screened hybrid is a single point on HSE06's structure. It is r²SCAN with a share of exact exchange that follows the sheet's calculated screening, from 13% at short range to 100% at long range. Spin–orbit coupling is only in the values that name it, which are single points with any moment along the normal. Each listed charge's lowest state in the main cell was tested by our DFT code's search for lower electronic states. A charged cell is corrected to a lone defect by our own form of the dielectric-slab correction (after Komsa and others, Phys. Rev. X 4, 031044), with r²SCAN+rVV10's static polarisabilities and the far atoms' potentials.", "lab_check_and_known_error": "This kind missed its lab check for levels, sites and ionisation energies, and passed it for the type of doping. The levels were measured by tunnelling in Mo and W dichalcogenides on substrates, while these sheets are free, and are themselves uncertain by 0.1 to 0.35 eV. With spin–orbit shifts added, HSE06's one-electron levels missed 21 measured depths by 0.30 eV on average (14% of the gap, against a mark of 10%), mostly by being shallower, and ordered 87% of clearly different pairs rightly. Its charge transition levels missed 12 by 0.29 eV (15%), the screened hybrid's by 0.27 (14%), and both ordered only 55% rightly. HSE06 had the measured type of doping in 24 of 26 cases, and the site, shape or spin in 10 of 14, some of them measured on thicker crystals, and two hosts' ionisation energies missed by 3% on average. Before doubtful measurements were set aside those were 25 of 29, 10 of 15 and, for three hosts, 6%. No formation energy was checked against a measurement. In r²SCAN+rVV10, and mostly in Mo and W dichalcogenides, a cell about twice as large moved formation energies and levels by 0.02 eV on average (under 1% of the mean energy or gap), though a shallow carrier's can move by 0.2. In that functional VASP repeated 49 formation energies to 0.02 eV on average (0.7% of their mean size), and 99 levels to under 0.01 eV (0.3% of the gap). In 59 cases from across this kind, a search with three times the starts found an HSE06 state that was over 0.1 eV lower (4% of a typical gap) at 10 of 195 charges, by up to 0.85 eV, though at none in a Mo or W dichalcogenide.", "definitions": "A defect counts as named while its guests stay near their sites and no other atom leaves its own by most of a bond. Other defects of the same atoms, such as swaps, weren't searched in full. Charge transition levels are thermodynamic, between the lowest shapes and spins found at each charge, and include the weakly screened energy of charging a sheet in vacuum. Of the band gaps, only the screened hybrid's and G₀W₀'s have that energy too, so a level just beyond another method's edge (a negative depth) can be inside a free sheet's gap. The screened hybrid's depths can be a few tenths of an eV too large, as its gap is mostly wider than G₀W₀'s and lacks spin–orbit coupling. A substrate or a dielectric would narrow the gap, and make donors and acceptors shallower. A carrier spreads over the cell if its mean weight on the outer half of the atoms is over 60% of that on all. A charge that is only such a carrier isn't counted, and a method that doesn't hold a charge has no value for its levels. A defect that is positive at mid-gap acts as a donor, and one that is negative as an acceptor, while a neutral one may still be a deep trap. There two charges are given where a level lies within 0.1 eV, and a neutral defect's spread carrier counts as given up. The screening length is 2π times the in-plane polarisability. One-electron levels are Kohn–Sham eigenvalues above that method's valence band, aligned by the far atoms with no charge correction. They're among the ten bands on either side of the last filled one, less those that spread over the cell. Without spin or spin–orbit coupling each holds two electrons. HSE06's solid reservoirs have r²SCAN+rVV10's cells, which are scaled to its own minimum unless they hold layers, chains or molecules. In a limit that is rich in one of the host's elements, the monolayer sets the other's, and no further compound is considered. A method in which the monolayer is unstable against its elements has no such limits. Heights count from the bent sheet, and nearest atoms are in Å from the defect's middle, with z along the normal. Moments are Hirshfeld's. A small v is a vacancy.", "notes": ["Zn_Sn–O_S(+1) ended with another shape in rev-vdW-DF2 than it started with.", "Zn_Sn–O_S(0) is counted, in r²SCAN+rVV10 and the runs that start from it, with another shape. There: One S lies 0.03 Å beyond the sheet's outer plane of atoms, with 1 S at 2.06 Å, 1 Zn at 2.38 Å and 1 Sn at 2.89 Å. One Zn lies 0.69 Å along the normal and 0.26 Å sideways from a site of Sn, with 1 O at 1.98 Å and 3 S at 2.31, 2.38 and 2.45 Å. From it, that site's other neighbours are 2 S at 3.27 and 3.32 Å. One O lies 0.71 Å inwards and 0.12 Å sideways from a site of S, with 1 Zn at 1.98 Å and 2 Sn at 2.04 and 2.18 Å. A site of S is empty, and around it Sn–Sn is 4.05 Å, against 3.66 Å in the perfect sheet. The sheet bends by 0.2 Å across the cell. The Zn and the O are 1.98 Å apart."], "host_values": {"lattice_constants_Å": {"HSE06": [3.66], "r²SCAN+rVV10": [3.655], "rev-vdW-DF2": [3.683]}, "bonds_in_HSE06_Å": {"Sn–S": [2.56]}, "band_gap_eV": {"HSE06": 2.52, "screened hybrid": 3.58, "r²SCAN+rVV10": 1.95, "rev-vdW-DF2": 1.48, "r²SCAN+rVV10 with spin–orbit coupling": 1.96, "G₀W₀ from r²SCAN, on HSE06's structure": 3.38}, "valence_band_from_the_vacuum_eV": {"HSE06": -7.44, "screened hybrid": -8.03, "r²SCAN+rVV10": -7.11, "rev-vdW-DF2": -6.95, "r²SCAN+rVV10 with spin–orbit coupling": -7.11}, "static_screening_length_in_r²SCAN+rVV10_Å": 46.2, "carriers_trapped_by_the_perfect_sheet": {"about": "In the same cells and methods, the sheet with no defect was searched for a pair of holes or of electrons that traps itself, from joined atoms and broken bonds, and in HSE06 for a single carrier, from a few distortions. A positive depth means that they are lower trapped than in the band, and a negative one that the state is metastable. No barrier to trapping was calculated, and none of this was checked against a measurement.", "states": [{"carriers": "two holes", "structure_in_HSE06": "Of the host's atoms, these have drawn together: S–S from 3.66 to 2.11 Å. Of the host's atoms, these have drawn apart: S–Sn from 2.56 to 3.73 Å and S–Sn from 2.56 to 3.74 Å. The sheet bends by 0.2 Å across the cell.", "transition": "(+2/0)", "above_the_valence_band_eV": {"HSE06": 0.08, "screened hybrid": 0.51, "r²SCAN+rVV10": -0.37}}]}, "formation_energy_eV_per_formula_unit": {"HSE06": -1.36, "r²SCAN+rVV10": -1.38, "rev-vdW-DF2": -1.11}}, "formation_energy_when_neutral_eV": {"caution": "Some of these results are doubtful; see the notes after them.", "from hcp Zn, O₂ gas, α-Sn and α-S": {"HSE06": 0.19, "r²SCAN+rVV10": 0.24, "rev-vdW-DF2": -0.09}, "on the two limits": "They are lower bounds, since a guest's own compounds with the host's elements may form first, which can raise them by several eV.", "Sn-rich, with Zn from hcp Zn and O from O₂ gas": {"HSE06": -0.49, "r²SCAN+rVV10": -0.44, "rev-vdW-DF2": -0.65}, "S-rich, with Zn from hcp Zn and O from O₂ gas": {"HSE06": -1.17, "r²SCAN+rVV10": -1.13, "rev-vdW-DF2": -1.2}, "notes_on_the_results": {"caution": ["At the charge 0, r²SCAN+rVV10 has another shape or spin than HSE06, and rev-vdW-DF2 starts from that."]}}, "energy_to_part_it_into_its_two_neutral_defects_eV": {"HSE06": -0.04, "r²SCAN+rVV10": -0.07, "rev-vdW-DF2": -0.06}, "agreement_of_the_methods": "HSE06, r²SCAN+rVV10 and rev-vdW-DF2 disagree on the sign of the formation energy from the elements, and span 0.33 eV, or 137% of the largest. HSE06, screened hybrid, r²SCAN+rVV10 and rev-vdW-DF2 agree on its charge at mid-gap. From the vacuum, the 4 functionals' (+2/+1) levels span 0.27 eV, or 11% of HSE06's gap. From the vacuum, the 4 functionals' (+1/0) levels span 0.23 eV, or 9% of HSE06's gap. From the vacuum, the 4 functionals' (0/-1) levels span 0.38 eV, or 15% of HSE06's gap. From the vacuum, the 4 functionals' (-1/-2) levels span 0.29 eV, or 11% of HSE06's gap. From the vacuum, the 4 functionals' (+2/0) levels span 0.12 eV, or 5% of HSE06's gap. From the vacuum, the 4 functionals' (0/-2) levels span 0.17 eV, or 7% of HSE06's gap.", "states": [{"charge": 2, "method": "HSE06", "net_spin_μB": 0, "structure": "One S lies 0.65 Å along the normal and 1.11 Å sideways from a site of Sn, with 1 O at 1.64 Å, 1 S at 2.04 Å and 1 Zn at 2.32 Å. From it, that site's other neighbours are 3 S at 3.35 and 3.84 (×2) Å. One Zn lies 0.64 Å along the normal and 0.76 Å sideways from a site of Sn, with 4 S at 2.25, 2.27, 2.32 and 2.41 Å. One O lies 0.92 Å inwards and 0.19 Å sideways from a site of S, with 1 S at 1.64 Å and 2 Sn at 2.24 and 2.33 Å. A site of S is empty, and around it Sn–Sn is 4.27 Å, against 3.66 Å in the perfect sheet. The sheet bends by 0.2 Å across the cell. The Zn and the O are 3.08 Å apart.", "Bader_charges_e": ["S +0.48", "Zn +0.94", "O -1.23"], "charge_correction_eV": 2.4, "nearest_atoms": ["S -0.39 0.18 -0.62", "Zn -0.47 -1.69 0.76", "O -0.49 1.38 0.50", "S -2.20 0.21 -1.55", "Sn 1.29 2.62 -0.08", "S -2.47 -2.08 1.71", "S 1.51 -2.15 1.78", "Sn -2.41 2.48 -0.23", "S -0.46 -3.13 -1.17", "Sn 3.29 -1.13 0.36", "S -0.47 3.43 -1.64", "Sn 1.34 -4.22 0.20", "Sn -2.33 -4.19 0.16", "S 2.79 1.18 1.27", "S -3.96 1.29 1.35", "S 4.85 0.04 -1.32", "S -2.27 4.40 1.33", "S 3.12 -3.01 -1.27", "Sn -4.12 -0.99 0.17", "S 3.14 3.33 -1.56", "S -0.50 -5.27 1.63", "S 1.27 4.49 1.44"], "next_states_found": [{"higher_by_eV": {"HSE06": 0.15}, "net_spin_μB": 0, "structure": "One S lies 1.11 Å inwards and 0.55 Å sideways from a site of S, with 1 S at 2.09 Å, 1 Zn at 2.34 Å and 2 Sn at 2.64 and 2.88 Å. One S lies 0.31 Å outwards and 1.16 Å sideways from a site of S, with 1 S at 2.06 Å and 2 Sn at 2.57 and 2.75 Å. One Zn lies 0.73 Å along the normal and 0.70 Å sideways from a site of Sn, with 1 O at 1.95 Å, 3 S at 2.32, 2.34 and 2.41 Å and 1 Sn at 3.08 Å. From it, that site's other neighbours are 1 S at 3.15 Å. One O lies 0.52 Å inwards and 0.23 Å sideways from a site of S, with 1 Zn at 1.95 Å and 2 Sn at 2.06 and 2.16 Å. Of the host's atoms, these have drawn apart: S–Sn from 2.56 to 3.18 Å, S–Sn from 2.56 to 3.34 Å and S–Sn from 2.56 to 3.54 Å. The sheet bends by 0.4 Å across the cell. The Zn and the O are 1.95 Å apart."}]}, {"charge": 1, "method": "HSE06", "net_spin_μB": 1, "structure": "One S lies 1.38 Å along the normal and 1.05 Å sideways from a site of Sn, with 1 O at 1.62 Å, 1 S at 2.06 Å and 1 Zn at 2.33 Å. From it, that site's other neighbours are 3 S at 3.49, 3.97 and 4.00 Å. One Zn lies 0.10 Å along the normal and 0.74 Å sideways from a site of Sn, with 4 S at 2.28, 2.31, 2.33 and 2.35 Å. One O lies 1.53 Å inwards and 0.76 Å sideways from a site of S, with 1 S at 1.62 Å and 1 Sn at 2.07 Å. From it, that site's other neighbours are 1 Sn at 3.06 Å. A site of S is empty, and around it Sn–Sn is 4.19 Å, against 3.66 Å in the perfect sheet. The Zn and the O are 2.64 Å apart.", "largest_moments_μB": ["Sn 0.32", "S 0.15", "S 0.14", "S 0.12", "S 0.10"], "Bader_charges_e": ["S +0.58", "Zn +0.96", "O -1.25"], "charge_correction_eV": 0.62, "nearest_atoms": ["S -0.43 -0.02 -1.45", "Zn -0.51 -1.79 0.05", "O 0.17 0.75 -0.15", "S -2.45 0.24 -1.73", "Sn 1.33 2.46 -0.23", "S -2.35 -2.13 1.34", "S 1.33 -2.16 1.40", "S -0.50 -3.51 -1.55", "Sn -2.46 2.32 0.03", "Sn 3.27 -1.22 0.23", "S -0.54 3.40 -1.56", "S 2.94 1.09 1.23", "Sn 1.31 -4.35 -0.02", "Sn -2.37 -4.32 -0.06", "S 4.86 -0.08 -1.42", "Sn -4.14 -1.08 -0.04", "S 3.15 -3.15 -1.41", "S 1.27 4.25 1.42", "S -4.21 1.03 1.44", "S 3.17 3.21 -1.63", "S -0.54 -5.34 1.46", "S -2.36 4.41 1.52"], "next_states_found": [{"higher_by_eV": {"HSE06": 0.93}, "net_spin_μB": 1, "structure": "One Zn lies 0.48 Å along the normal and 0.43 Å sideways from a site of Sn, with 1 O at 1.96 Å and 4 S at 2.37 (×2) and 2.50 (×2) Å. From it, that site's other neighbours are 1 S at 3.57 Å. One O lies 0.53 Å inwards and 0.22 Å sideways from a site of S, with 1 Zn at 1.96 Å and 2 Sn at 2.10 Å. Around a taken site of Sn, S–S has closed from 3.59 to 3.11 Å (×2). The two sites are 2.56 Å apart. The Zn and the O are 1.96 Å apart. Its moments are opposed (a broken-symmetry state), so this isn't a true gap between multiplets."}, {"higher_by_eV": {"HSE06": 0.95}, "net_spin_μB": 3, "structure": "One Zn lies 0.52 Å along the normal and 0.43 Å sideways from a site of Sn, with 1 O at 1.95 Å and 4 S at 2.36 (×2) and 2.54 (×2) Å. From it, that site's other neighbours are 1 S at 3.55 Å. One O lies 0.52 Å inwards and 0.22 Å sideways from a site of S, with 1 Zn at 1.95 Å and 2 Sn at 2.10 Å. Around a taken site of Sn, S–S has closed from 3.59 to 3.11 Å (×2). The two sites are 2.56 Å apart. The Zn and the O are 1.95 Å apart."}]}, {"charge": 0, "method": "HSE06", "net_spin_μB": 0, "structure": "One S lies 0.39 Å beyond the sheet's outer plane of atoms, with 1 S at 2.02 Å and 1 Zn at 2.34 Å. One Zn lies 0.33 Å along the normal and 0.22 Å sideways from a site of Sn, with 1 O at 1.99 Å and 3 S at 2.34 (×2) and 2.49 Å. From it, that site's other neighbours are 2 S at 3.18 and 3.28 Å. One O lies 0.87 Å inwards and 0.10 Å sideways from a site of S, with 1 Zn at 1.99 Å and 2 Sn at 2.02 and 2.20 Å. A site of S is empty, and around it Sn–Sn is 4.15 Å, against 3.66 Å in the perfect sheet. The sheet bends by 0.2 Å across the cell. The Zn and the O are 1.99 Å apart.", "Bader_charges_e": ["S -0.38", "Zn +1.07", "O -1.26"], "nearest_atoms": ["S 0.05 -1.21 -1.92", "Zn -0.62 -0.54 0.21", "O -0.60 1.44 0.45", "S -0.40 -3.17 -1.73", "Sn 0.99 2.62 0.03", "Sn -2.43 2.35 -0.33", "S -2.42 -1.68 1.17", "S 1.15 -1.79 1.44", "Sn 3.10 -0.95 0.25", "S -0.61 3.61 -1.65", "S -2.79 0.51 -1.86", "S 2.73 1.33 1.32", "S 3.10 -2.88 -1.36", "S 4.69 0.22 -1.36", "S -2.43 4.42 1.27", "S -4.21 1.39 1.27", "S 2.89 3.42 -1.47", "Sn -2.45 -3.82 -0.14", "Sn 1.21 -3.96 0.08", "Sn -4.26 -0.67 -0.28", "S 1.09 4.60 1.45"], "next_states_found": [{"higher_by_eV": {"HSE06": 0.01}, "net_spin_μB": 0, "structure": "One S lies 0.05 Å beyond the sheet's outer plane of atoms, with 1 S at 2.06 Å, 1 Zn at 2.39 Å and 1 Sn at 2.90 Å. One Zn lies 0.66 Å along the normal and 0.27 Å sideways from a site of Sn, with 1 O at 1.99 Å and 3 S at 2.33, 2.39 and 2.49 Å. From it, that site's other neighbours are 2 S at 3.27 and 3.29 Å. One O lies 0.71 Å inwards and 0.13 Å sideways from a site of S, with 1 Zn at 1.99 Å and 2 Sn at 2.04 and 2.17 Å. A site of S is empty, and around it Sn–Sn is 4.09 Å, against 3.66 Å in the perfect sheet. The sheet bends by 0.2 Å across the cell. The Zn and the O are 1.99 Å apart."}, {"higher_by_eV": {"HSE06": 1.04}, "net_spin_μB": 2, "structure": "One Zn lies 0.44 Å along the normal and 0.44 Å sideways from a site of Sn, with 1 O at 2.01 Å and 3 S at 2.40 (×2) and 2.43 Å. From it, that site's other neighbours are 2 S at 2.87 and 3.36 Å. One O lies 0.58 Å inwards and 0.18 Å sideways from a site of S, with 1 Zn at 2.01 Å and 2 Sn at 2.07 and 2.11 Å. The two sites are 2.56 Å apart. The Zn and the O are 2.00 Å apart."}]}, {"charge": -1, "method": "HSE06", "net_spin_μB": 1, "structure": "One Zn lies 0.19 Å sideways from a site of Sn, with 1 O at 2.22 Å and 4 S at 2.46 (×2), 2.48 and 2.50 Å. From it, that site's other neighbours are 1 S at 2.88 Å. One O lies 0.65 Å inwards and 0.15 Å sideways from a site of S, with 2 Sn at 2.05 Å and 1 Zn at 2.22 Å. The two sites are 2.56 Å apart. The Zn and the O are 2.23 Å apart.", "largest_moments_μB": ["S 0.30", "S 0.26", "S 0.17", "S 0.15"], "Bader_charges_e": ["Zn +1.07", "O -1.26"], "charge_correction_eV": 0.6, "nearest_atoms": ["Zn -0.02 -1.04 -0.08", "O 0.02 1.04 0.72", "Sn 1.71 1.89 -0.08", "Sn -1.67 1.88 -0.10", "S 1.75 -2.20 1.25", "S -1.70 -2.21 1.28", "S -1.78 -0.18 -1.55", "S 1.82 -0.21 -1.51", "S 0.02 -3.44 -1.66", "S 0.04 3.09 -1.61", "S -1.75 4.01 1.38", "S 1.81 4.01 1.39", "Sn -3.56 -1.21 -0.09", "S -3.52 0.89 1.39", "S 3.58 0.88 1.39", "Sn -1.73 -4.33 -0.17", "Sn 1.78 -4.34 -0.20", "Sn 3.64 -1.22 -0.09"], "next_states_found": [{"higher_by_eV": {"HSE06": 0.52}, "net_spin_μB": 1, "structure": "One S lies 0.26 Å beyond the sheet's outer plane of atoms, with 1 S at 2.03 Å and 1 Zn at 2.37 Å. One Zn lies 0.51 Å along the normal and 0.20 Å sideways from a site of Sn, with 1 O at 2.00 Å and 3 S at 2.35, 2.37 and 2.42 Å. From it, that site's other neighbours are 2 S at 3.31 Å. One O lies 0.80 Å inwards and 0.10 Å sideways from a site of S, with 1 Zn at 2.00 Å and 2 Sn at 2.04 and 2.18 Å. A site of S is empty, and around it Sn–Sn is 3.97 Å, against 3.66 Å in the perfect sheet. The sheet bends by 0.2 Å across the cell. The Zn and the O are 2.01 Å apart."}]}, {"charge": -2, "method": "HSE06", "net_spin_μB": 0, "structure": "One Zn lies 0.05 Å along the normal and 0.12 Å sideways from a site of Sn, with 1 O at 2.27 Å and 5 S at 2.54 (×2), 2.59 (×2) and 2.68 Å. One O lies 0.67 Å inwards and 0.13 Å sideways from a site of S, with 2 Sn at 2.05 Å. The two sites are 2.56 Å apart. The Zn and the O are 2.27 Å apart.", "Bader_charges_e": ["Zn +1.11", "O -1.26"], "charge_correction_eV": 2.43, "nearest_atoms": ["Zn 0.00 -1.06 -0.14", "O 0.00 1.06 0.67", "Sn -1.69 1.88 -0.17", "Sn 1.69 1.88 -0.16", "S -1.80 -2.18 1.36", "S 1.79 -2.18 1.36", "S 1.87 -0.14 -1.59", "S -1.87 -0.14 -1.60", "S 0.00 -3.35 -1.54", "S 0.00 3.13 -1.67", "S -1.77 4.03 1.32", "S 1.77 4.03 1.32", "Sn 1.77 -4.25 -0.05", "Sn -1.76 -4.25 -0.06", "Sn 3.55 -1.18 -0.07", "S 3.55 0.95 1.38", "Sn -3.55 -1.18 -0.08", "S -3.55 0.95 1.37"]}], "lowest_neutral_shapes_of_the_search": [{"method": "r²SCAN+rVV10, roughly, in the small cell", "above_the_lowest_eV": 0.0, "net_spin_μB": 0, "structure": "One S lies 1.38 Å sideways from a site of S, with 1 S at 2.06 Å, 1 Zn at 2.38 Å and 1 Sn at 2.91 Å. From it, that site's other neighbours are 1 Sn at 3.86 Å. One Zn lies 0.71 Å along the normal and 0.24 Å sideways from a site of Sn, with 1 O at 1.99 Å and 3 S at 2.34, 2.38 and 2.44 Å. From it, that site's other neighbours are 2 S at 3.24 and 3.31 Å. One O lies 0.69 Å inwards and 0.11 Å sideways from a site of S, with 1 Zn at 1.99 Å and 2 Sn at 2.05 and 2.16 Å. The Zn and the O are 1.99 Å apart."}, {"method": "r²SCAN+rVV10, roughly, in the small cell", "above_the_lowest_eV": 0.03, "net_spin_μB": 0, "structure": "One S lies 0.24 Å beyond the sheet's outer plane of atoms, with 1 S at 2.03 Å and 1 Zn at 2.34 Å. One Zn lies 0.51 Å along the normal and 0.22 Å sideways from a site of Sn, with 1 O at 1.98 Å and 3 S at 2.34 (×2) and 2.43 Å. From it, that site's other neighbours are 2 S at 3.26 and 3.32 Å. One O lies 0.80 Å inwards and 0.10 Å sideways from a site of S, with 1 Zn at 1.98 Å and 2 Sn at 2.04 and 2.18 Å. A site of S is empty, and around it Sn–Sn is 4.07 Å, against 3.66 Å in the perfect sheet. The Zn and the O are 1.98 Å apart."}, {"method": "r²SCAN+rVV10, roughly, in the small cell", "above_the_lowest_eV": 0.06, "net_spin_μB": 0, "structure": "One S lies 0.40 Å beyond the sheet's outer plane of atoms, bridging two atoms, with 1 S at 2.03 Å and 1 Zn at 2.32 Å. One Zn lies 0.32 Å along the normal and 0.14 Å sideways from a site of Sn, with 1 O at 2.00 Å and 3 S at 2.32, 2.34 and 2.46 Å. From it, that site's other neighbours are 2 S at 3.08 and 3.13 Å. One O lies 0.80 Å inwards from a site of S, with 1 Zn at 2.00 Å and 2 Sn at 2.08 and 2.12 Å. A site of S is empty, and around it Sn–Sn is 4.05 Å, against 3.66 Å in the perfect sheet. The Zn and the O are 2.00 Å apart."}, {"method": "r²SCAN+rVV10, roughly, in the small cell", "above_the_lowest_eV": 0.07, "net_spin_μB": 0, "structure": "One S lies 1.38 Å sideways from a site of S, with 1 S at 2.08 Å, 1 Zn at 2.41 Å and 1 Sn at 2.90 Å. From it, that site's other neighbours are 1 Sn at 3.96 Å. One Zn lies 0.66 Å along the normal and 0.12 Å sideways from a site of Sn, with 1 O at 1.99 Å and 3 S at 2.34 and 2.42 (×2) Å. From it, that site's other neighbours are 2 S at 3.10 and 3.22 Å. One O lies 0.72 Å inwards from a site of S, with 1 Zn at 1.99 Å and 2 Sn at 2.07 and 2.15 Å. The Zn and the O are 1.99 Å apart."}], "run_times": ["r²SCAN+rVV10 single point in our DFT code (36 atoms): 12 s on 4 vCPUs (AMD EPYC).", "r²SCAN+rVV10 rough relaxations of the search, up to eight in turn, in our DFT code, 22 runs (36 atoms): 37 to 793 s each on 4 vCPUs (AMD EPYC 9755).", "relaxations with a learned potential, and not DFT (36 atoms): 13 s on one shared H100.", "r²SCAN+rVV10 single point in our DFT code, 7 runs (108 atoms): 35 to 203 s each on 16 vCPUs (AMD EPYC, AMD EPYC 9755).", "r²SCAN+rVV10 relaxation in our DFT code, 13 runs (108 atoms): 223 to 351 s each on 16 vCPUs (AMD EPYC 9755, Intel Xeon Platinum 8488C).", "HSE06 single point in our DFT code (108 atoms): 15 s on one H200.", "HSE06 relaxation in our DFT code, 20 runs (108 atoms): 14 to 45 s each on one H100.", "HSE06 search for a lower electronic state in our DFT code, 6 runs (108 atoms): 33 to 64 s each on one H100.", "r²SCAN+rVV10 search for a lower electronic state in our DFT code, 6 runs (108 atoms): 180 to 388 s each on 16 vCPUs (AMD EPYC 9755, Intel Xeon 6975P-C).", "screened hybrid single point in our DFT code (108 atoms): 28 s on one H200.", "screened hybrid single point with a search for a lower electronic state in our DFT code, 5 runs (108 atoms): 45 to 119 s each on one H100.", "rev-vdW-DF2 single point in our DFT code (108 atoms): 37 s on 16 vCPUs (AMD EPYC).", "rev-vdW-DF2 relaxation with a search for a lower electronic state in our DFT code, 5 runs (108 atoms): 166 to 735 s each on 16 vCPUs (AMD EPYC 9755).", "r²SCAN+rVV10 spin–orbit single point in our DFT code (108 atoms): 14 s on one H200.", "r²SCAN+rVV10 spin–orbit single point with a search for a lower electronic state in our DFT code, 5 runs (108 atoms): 14 to 31 s each on one H100."]}